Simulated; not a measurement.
{"formula": "K3AuI2", "space_group": "Immm", "property": "spin–orbit splittings at the band edges", "method": {"name": "r²SCAN with spin–orbit coupling", "program": "dft", "known_error": "In our tests on 11 semiconductors with no atom heavier than tellurium, r²SCAN's split-off energies were typically 5% under the measured ones (in Carrier and Wei, arXiv:cond-mat/0403409), while its gaps are usually too narrow, and its spin splittings have had only one test against measurement (Sakano et al., arXiv:1205.3005)."}, "notes": ["The bands, and so the gap, were made self-consistent with spin–orbit coupling, with no atom moved.", "The crystal has an inversion, which with time reversal keeps every level twofold, so no band's spins are split.", "Coordinates of k are in the reciprocal axes of the conventional cell.", "The remaining notes are on the crystal's structure and ground state.", "In our tests on compounds of Rh, Ir, Pd, Pt or Au with oxygen or a halogen, the gap in r²SCAN+rVV10 was typically 30 to 50% narrower than HSE06's, which may itself be too wide."], "values": {"r²SCAN_gap_without_the_coupling_eV": 3.79, "r²SCAN_gap_with_the_coupling_eV": 3.69, "valence_top_at": "near k = (0.5, 0.47, 0.47)", "conduction_bottom_at": "near k = (0.5, 0.44, 0.06)", "valence_spin_splitting_meV": 0, "valence_spin_splitting_coefficient_α_eV_Å": 0, "conduction_spin_splitting_meV": 0, "conduction_spin_splitting_coefficient_α_eV_Å": 0}, "structure": {"cell": {"a": 4.854, "b": 6.89, "c": 14.577}, "sites": [["K", "2a", 0, 0, 0], ["K", "4i", 0, 0, 0.3421], ["Au", "2d", 0.5, 0, 0.5], ["I", "4j", 0.5, 0, 0.169]], "relaxed_in": "r²SCAN+rVV10", "starting_structure": "a calculated one from the Alexandria database"}, "ground_state": {"method": "r²SCAN+rVV10", "program": "dft", "energy_above_hull_meV_per_atom": 53, "magnetic_order": "none"}, "notes_on_the_results": {"notes": ["Without the coupling, neither edge is a threefold level that lies clear of the other bands, so no split-off energy is given."]}, "run_times": {"this_property": ["r²SCAN single point, 2 runs (6 atoms): 10 s (48 k-points) and 17 s (160 k-points) on 4 vCPUs (Intel Xeon).", "r²SCAN single point with band energies, 2 runs (6 atoms, 48 k-points): 13 s (bands at 43 k-points) and 18 s (bands at 20 k-points) on 4 vCPUs (Intel Xeon).", "r²SCAN+SOC single point with band energies (6 atoms, 48 k-points, with a search for the band edges over many further k-points): 17 s on 16 vCPUs (Intel Xeon).", "Together these used 8.4 vCPU-minutes."]}}